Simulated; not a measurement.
{"formula": "Hg", "space_group": "P6/mmm", "property": "shifts of the vibrations at Γ with pressure", "method": {"name": "harmonic modes at Γ, from force constants by perturbation theory in r²SCAN, in cells with 2% less and more volume, with the shape and atoms relaxed", "program": "The DFT code, with our own scripts for the modes and their slopes", "known_error": "In our only test on a metal, Sb, the slope was nearly twice the measured one, while in 14 insulators without moments, half of 62 measured slopes, all under 10 cm⁻¹ per GPa, were met within 0.4."}, "notes": ["A Grüneisen parameter is −d ln ν/d ln V, and a slope is that times the frequency over the bulk modulus, both at zero pressure and 0 K.", "Under 50 cm⁻¹ neither a Grüneisen parameter nor a slope counts as a value, since a small error in the forces can change them much.", "In our tests, two codes' Grüneisen parameters differed by up to 0.15 for lines above 170 cm⁻¹, and mostly by up to 0.4 for those from 90 to 150, and none under 90 was compared. For a line near 90 cm⁻¹ that pressure softens fast, they were −5.9 and −4.4.", "In our tests on 20 non-magnetic metals in r²SCAN, 1.5 times the k-points along each axis changed the highest line's Grüneisen parameter by 3% or less in 18, and by 10 and 14% in the other two.", "The k-points can move a metal's low modes far: in our tests a denser mesh raised one by half in one metal, and made a large imaginary one real in another.", "The values leave out spin–orbit coupling."], "caution": "Some of these results are doubtful; see the notes after them.", "structure": {"cell": {"a": 5.439, "c": 3.169}, "sites": [["Hg", "1a", 0, 0, 0], ["Hg", "2d", "1/3", "2/3", 0.5]], "relaxed_in": "r²SCAN", "starting_structure": "a calculated one from the Materials Project"}, "values": {"highest_mode_slope_cm-1_per_GPa": 7.5, "highest_mode_gruneisen_parameter": 2.4, "least_gruneisen_parameter_of_modes_from_50_cm-1": 2.4, "modes": [{"frequency_cm-1": 5, "symmetry": "B1g", "allowed_in": "neither Raman nor infrared", "gruneisen_parameter": null, "slope_cm-1_per_GPa": null}, {"frequency_cm-1": 9, "symmetry": "A2u", "allowed_in": "infrared", "gruneisen_parameter": null, "slope_cm-1_per_GPa": null}, {"frequency_cm-1": 41, "symmetry": "E1u", "allowed_in": "infrared", "gruneisen_parameter": null, "slope_cm-1_per_GPa": null}, {"frequency_cm-1": 60, "symmetry": "E2g", "allowed_in": "Raman", "gruneisen_parameter": 2.4, "slope_cm-1_per_GPa": 7.5}], "bulk_modulus_GPa": 19, "percent_change_of_axes_for_1_percent_of_volume": {"a": 0.31, "c": 0.38}}, "measured": ["Measured on Hg (solid, R-3m): bulk modulus 38.2 GPa (isothermal).", "Measured on Hg (α, rhombohedral, R-3m): bulk modulus 38.2 GPa."], "ground_state": {"method": "r²SCAN", "program": "dft", "energy_above_hull_meV_per_atom": 0, "magnetic_order": "none"}, "notes_on_the_results": {"notes": ["If it's really a metal, free electrons largely hide the infrared lines.", "The lowest frequency is too near zero to tell whether the crystal would distort, since for such a vibration a real one under 20 cm⁻¹ can't be told from an imaginary one.", "Its harmonic spectrum, by frozen waves, has a mode of 9i cm⁻¹ at L, so the crystal may distort at 0 K, and all of this is for the undistorted structure."]}, "run_times": {"this_property": ["r²SCAN relaxation in a fixed cell, 5 runs (3 atoms, 3,024 k-points, 1 step): 3 to 12 s each on 16 vCPUs, summing to 38 s.", "r²SCAN DFPT Γ-point phonons with their ground state, 3 runs (3 atoms, 3,024 k-points): 3.0 to 4.1 min each on 16 vCPUs (Intel Xeon), summing to 10 min.", "Together these used 2.9 vCPU-hours."]}}